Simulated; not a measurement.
{"formula": "HfNbSe4", "space_group": "P2/m", "property": "relaxed structure and formation energy", "method": {"name": "r²SCAN+rVV10", "program": "dft", "known_error": "On layered crystals in our tests, it missed measured formation enthalpies by 0.08 eV per atom and volumes by 1.9% on average. Its competing phases and elements may have used any of our builds. Put on one zero, their energies agreed within 0.13 meV per atom in nine of ten, but about one magnetic run in fifty ended in another state."}, "notes": ["A learned potential took the relaxation's first steps, and DFT finished it. No distortion of lower symmetry was looked for, except any that an order of spins or orbitals brings, so the crystal may be unstable against one.", "The values with spin–orbit coupling rest on a further run, with no atom moved. All the others leave it out.", "The hull is built from a list of measured and predicted phases of these elements, in the same method. Most of those were relaxed by a learned potential and then loosely by DFT, which in a few left the potential's cell as it was.", "In our tests the cohesive energies of 22 transition metals missed by 0.4 eV per atom on average, and a compound carries its elements' errors in proportion.", "The states at the Fermi level are averaged over about 0.1 eV.", "A label such as Se1 counts that element's sites, in the structure's order.", "The formation energy is relative to hcp Hf, bcc Nb and trigonal Se.", "Our list of phases has no other structure of this formula, so none was compared."], "values": {"formation_energy_eV_per_atom": -1.205, "energy_above_hull_meV_per_atom": 72, "cohesive_energy_eV_per_atom": 5.25, "band_gap_eV": 0.0, "states_at_fermi_level_per_eV_per_atom": 0.39, "unenhanced_sommerfeld_coefficient_mJ_per_K2_per_mol_of_atoms": 0.92, "density_g_per_cm3": 6.74, "volume_Å3_per_atom": 24.12, "magnetic_order": "none", "list_of_orders": [{"order": "spins opposed in all of the Nb–Nb pairs at 6.28 Å (0.2 μB on Nb)", "energy_meV_per_magnetic_atom": -2.4}, {"order": "no moments", "energy_meV_per_magnetic_atom": 0}], "formation_energy_with_spin_orbit_eV_per_atom": -1.204, "band_gap_with_spin_orbit_eV": 0.0, "states_at_fermi_level_with_spin_orbit_per_eV_per_atom": 0.39, "dimensions_of_bonding": 2, "is_polar": false, "nearest_neighbours_Å": {"Nb–Se": 2.61, "Hf–Se": 2.65}, "neighbours": {"Hf": "6 Se at 2.65 Å [HfSe₆ octahedron, angles 86 to 94°]", "Nb": "6 Se (2 at 2.61 and 4 at 2.62 Å) [NbSe₆ octahedron, angles 86 to 94°]", "Se1": "2 Nb at 2.62 Å and 1 Hf at 2.65 Å", "Se2": "1 Nb at 2.61 Å and 2 Hf at 2.65 Å"}, "shortest_distances_of_other_pairs_Å": {"Hf–Hf": 3.61, "Nb–Nb": 3.61, "Hf–Nb": 3.62}, "lowest_mixture_of_other_formulas": [{"formula": "HfSe2", "space_group": "P-3m1", "share_of_atoms": 0.5, "formation_energy_eV_per_atom": -1.545, "structure_is_from": "the Materials Project"}, {"formula": "NbSe2", "space_group": "P6_3/mmc", "share_of_atoms": 0.5, "formation_energy_eV_per_atom": -1.009, "structure_is_from": "the Materials Project"}], "energy_above_that_mixture_meV_per_atom": 72}, "structure": {"cell": {"a": 6.281, "b": 3.606, "c": 6.705, "beta": 107.61}, "sites": [["Hf", "1a", 0, 0, 0], ["Nb", "1e", 0.5, 0.5, 0], ["Se", "2m", 0.2561, 0, 0.7494], ["Se", "2n", 0.254, 0.5, 0.2524]], "relaxed_in": "r²SCAN+rVV10", "before_relaxation": {"source": "a calculated one from the Alexandria database", "space_group": "P2/m", "cell": {"a": 6.29, "b": 3.616, "c": 7.094, "beta": 106.58}, "sites": [["Hf", "1a", 0, 0, 0], ["Nb", "1e", 0.5, 0.5, 0], ["Se", "2m", 0.261, 0, 0.7609], ["Se", "2n", 0.2487, 0.5, 0.2408]]}}, "notes_on_the_results": {"notes": ["Through its 6 Se, Hf shares edges with 2 Hf and 4 Nb. Through its 6 Se, Nb shares edges with 4 Hf and 2 Nb.", "The strongest bonds, judged by their lengths, form layers, and the shortest contact between those is Se–Se at 3.79 Å.", "This is the lowest state found from ten collinear starts. The list's distances and energies, per Nb, are from rougher runs with fewer k-points, on the structure relaxed from parallel spins. With the two compared states relaxed and with the full k-points, none of them keeps its moments."]}, "run_times": {"relaxation_and_ground_state": ["The learned potential PET-MAD, first guess at the structure, which DFT may not use (6 atoms): 10 s on 4 vCPUs (Intel Xeon).", "r²SCAN+rVV10 single point, 6 runs (6 atoms): from 9 s to 14 s (both of those: 240 k-points, light settings) on 4 vCPUs, summing to 65 s.", "r²SCAN+rVV10 single point, 10 runs (spin-polarised, light settings): from 6 s (6 atoms, 240 k-points) to 23 s (12 atoms, 120 k-points) on 16 vCPUs (AMD EPYC), summing to 2.0 min.", "r²SCAN+rVV10 relaxation, 6 runs: from 17 s (6 atoms, 616 k-points, 7 steps) to 72 s (12 atoms, 320 k-points, spin-polarised, 6 steps) on 16 vCPUs (AMD EPYC), summing to 3.5 min.", "r²SCAN+rVV10 single point with band energies (6 atoms, 300 k-points, bands at 420 k-points): 8 s on 16 vCPUs (AMD EPYC).", "r²SCAN+rVV10 single point with density of states (6 atoms, 128 k-points, 1,024-point k-mesh for the density of states): 7 s on 16 vCPUs (AMD EPYC).", "r²SCAN+rVV10+SOC single point with density of states (6 atoms, 128 k-points, 1,024-point k-mesh for the density of states): 20 s on 16 vCPUs (AMD EPYC).", "Together these used 1.7 vCPU-hours."]}}